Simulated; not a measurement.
{"material": "amorphous Si₅₀Al₃₅Sr₁₅ oxynitride with 11% N", "nominal_atomic_percent": {"Al": 13.53, "N": 6.75, "O": 54.61, "Si": 19.32, "Sr": 5.8}, "how_its_cells_were_made": "The learned potential PET-MAD-S 1.6 cooled 6 melts of about 99 atoms (starting temperature 3800 to 4500 K) at 84 to 98 K/ps, with its pressure corrected to DFT's, to 45% of their starting temperature, and then to 300 K in a few ps. VASP, in r²SCAN+rVV10 without spin, then relaxed each glass's atoms and volume at 0 K. Springs kept the hot anions from pairing. So fast a quench leaves more disorder than a real glass has, and the composition may really crystallise or unmix.", "cell": "Number 5 of 6. One cell's values scatter about the glass's.", "atoms_in_the_cell": {"Al": 14, "N": 6, "O": 56, "Si": 19, "Sr": 6}, "structure": {"method": "A learned potential's quench, last relaxed in r²SCAN+rVV10 by our DFT code.", "cubic_cell_side_angstrom": 11.142, "positions_angstrom": {"Al": [[8.78, 5.65, 10.49], [5.83, 10.04, 5.99], [1.56, 6.01, 7.25], [2.39, 7.22, 3.18], [1.55, 2.64, 10.52], [10.65, 1.67, 7.11], [0.44, 5.08, 10.36], [4.9, 10.97, 10.45], [1.5, 2.06, 4.81], [10.88, 10.5, 5.22], [7.01, 9.2, 1.69], [4.52, 7.42, 1.14], [7.01, 2.86, 3.64], [8.46, 10.99, 10.88]], "N": [[9.5, 7.58, 4.9], [8.83, 10.3, 9.06], [1.79, 4.26, 0.28], [0.45, 6.04, 8.76], [3.98, 2.19, 6.98], [2.62, 2.58, 9.05]], "O": [[2.37, 5.68, 2.43], [9.68, 2.04, 8.47], [3.68, 6.26, 0.16], [9.59, 2.4, 5.97], [6.06, 2.56, 5.12], [6.14, 4.54, 7.04], [6.71, 4.31, 2.66], [5.18, 6.63, 2.51], [4.26, 9.24, 6.43], [4.33, 4.25, 1.76], [9.16, 7.02, 9.5], [4.01, 0.21, 9.0], [8.67, 1.66, 10.83], [2.77, 7.32, 7.28], [0.26, 3.09, 4.1], [1.16, 1.04, 11.06], [1.25, 9.48, 0.34], [9.72, 4.86, 4.78], [5.5, 2.32, 9.34], [10.52, 8.45, 7.79], [6.6, 10.73, 10.05], [5.17, 6.85, 6.23], [8.5, 4.02, 9.9], [5.01, 0.27, 5.25], [0.39, 10.4, 9.26], [2.66, 10.92, 2.06], [5.61, 10.06, 2.53], [3.23, 2.08, 4.51], [2.36, 4.52, 6.94], [7.5, 10.92, 1.29], [9.31, 6.08, 7.12], [10.28, 5.68, 0.35], [3.76, 9.67, 10.94], [5.0, 4.95, 4.5], [0.72, 9.07, 5.3], [3.17, 7.71, 4.62], [10.12, 10.6, 0.4], [5.09, 0.87, 0.66], [8.75, 2.79, 3.56], [10.57, 11.0, 6.96], [0.9, 0.47, 4.65], [9.41, 10.19, 4.4], [7.37, 5.92, 5.19], [3.08, 8.3, 1.89], [6.31, 1.69, 2.63], [6.61, 10.6, 7.43], [10.98, 3.3, 10.22], [0.66, 6.44, 5.8], [6.75, 8.37, 9.07], [7.06, 9.12, 5.18], [8.17, 8.73, 0.23], [8.13, 8.5, 2.82], [7.19, 6.21, 10.91], [1.17, 2.24, 6.66], [5.87, 8.29, 0.49], [0.61, 7.4, 3.32]], "Si": [[7.22, 9.94, 8.75], [8.93, 6.1, 5.54], [9.84, 3.23, 4.63], [9.47, 2.7, 9.91], [6.04, 0.34, 1.88], [2.5, 3.02, 7.41], [10.17, 6.88, 8.27], [4.6, 1.84, 5.41], [2.73, 9.74, 1.07], [7.09, 7.79, 10.57], [3.05, 5.05, 1.06], [5.91, 5.47, 5.81], [3.84, 7.69, 6.11], [0.41, 10.79, 10.88], [0.09, 7.64, 4.91], [10.25, 9.99, 8.29], [4.14, 1.82, 8.67], [8.44, 8.88, 4.38], [5.3, 5.07, 2.9]], "Sr": [[3.03, 10.35, 4.26], [0.11, 4.87, 2.47], [7.15, 2.58, 7.49], [10.21, 8.33, 1.39], [2.67, 9.32, 8.65], [6.31, 3.14, 0.31]]}}, "density": {"method": "The volume that VASP's r²SCAN+rVV10 gave after the learned potential's quench.", "known_error": "It was 4% from the measured density (root mean square) in 45 oxide glasses and dense films.", "g_per_cm3": 2.9}, "thermal_conductivity": {"method": "Calculated by the harmonic theory of Allen and Feldman, in r²SCAN+rVV10 without spin, by our plane-wave PAW DFT code. That relaxed the cell's atoms again at its volume, to 0.003 eV/Å, and found its force constants by perturbation theory, at 500 eV and Γ. They were interpolated to 4×4×4 wavevectors, with the long-ranged forces of the Born charges. A mode's diffusivity sums its couplings to the others by the heat flux, and we gave that sum's delta function a Gaussian's standard deviation of 1.4 meV, which is four spacings of the lower half of the modes. The modes have Bose–Einstein statistics, and the structure is frozen at every temperature. Anharmonicity, the long free paths of sound waves, any electrons' heat and a film's interfaces are left out.", "known_error": "It usually reads low, and it failed its check on films. For about 55 bulk oxide glasses at room temperature, it gave a median 0.8 of the measured value, and 0.65 to 1.1 for eight in ten. About a quarter of those were measured as diffusivities, which we multiplied by our own heat capacities. For 19 oxide and nitride films the median was 0.8 too, but that range was 0.5 to 1.6, and it predicted the changes between one laboratory's films no better than assuming none. In–Zn and In–Ga–Zn oxides read 0.45 to 0.75, and no oxide of Hf or Zr could be checked. Other temperatures are nearly unchecked, and the cold values can be much lower still, as Si₃N₄'s was at 100 K.", "at_300_k_w_per_m_k": 0.883, "along_x_y_and_z_at_300_k_w_per_m_k": [0.979, 0.928, 0.742], "by_temperature_w_per_m_k": {"100 K": 0.413, "150 K": 0.591, "200 K": 0.72, "250 K": 0.814, "300 K": 0.883, "400 K": 0.975, "500 K": 1.03, "600 K": 1.06}}, "dielectric_response": {"method": "Perturbation theory in r²SCAN+rVV10 by our DFT code, on a shifted 2×2×2 mesh, with the ions' part from the harmonic modes at Γ. One soft mode can dominate that part in a cell.", "known_error": "These weren't themselves checked against measurements. In 356 oxide cells both constants were a median 2% above those of a method in VASP, whose static constant erred by about 25% against measured oxides. That one was 1.6 to 1.8 times too high for five of nine films with much La or Zr, and only 0.4 to 0.6 of the four highest measured constants, those of Nb₂O₅, SrTa₂O₆, LaLuO₃ and a bismuth borate.", "electronic_dielectric_constant": 2.57, "static_dielectric_constant": 6.65, "mean_born_charges_e": {"Al": 2.68, "N": -2.04, "O": -1.75, "Si": 3.06, "Sr": 2.45}}, "run_times": ["r²SCAN+rVV10 relaxation, perturbation theory with a field and Allen–Feldman sums in our DFT code (101 atoms): 374 s on 16 vCPUs (AMD EPYC)."]}